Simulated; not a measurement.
{"formula": "Mg5In6Bi", "space_group": "Immm", "property": "relaxed structure and formation energy", "method": {"name": "r²SCAN", "program": "dft", "known_error": "On alloys and other crystals with few anions or none in our tests, it missed measured formation enthalpies by 0.05 eV per atom and volumes by 1.5% on average. Its competing phases and elements may have used any of our builds. Put on one zero, their energies agreed within 0.13 meV per atom in nine of ten, but about one magnetic run in fifty ended in another state."}, "notes": ["A learned potential took the relaxation's first steps, and DFT finished it. No distortion of lower symmetry was looked for, except any that an order of spins or orbitals brings, so the crystal may be unstable against one.", "The values with spin–orbit coupling rest on a further run, with no atom moved. All the others leave it out.", "The hull is built from a list of measured and predicted phases of these elements, in the same method. Most of those were relaxed by a learned potential and then loosely by DFT, which in a few left the potential's cell as it was.", "Without spin–orbit coupling, which lowers free atoms of Tl, Pb, Bi and Po, the cohesive energy is too high.", "The states at the Fermi level are averaged over about 0.1 eV.", "A label such as Mg1 counts that element's sites, in the structure's order.", "The formation energy is relative to hcp Mg, tetragonal In and rhombohedral Bi.", "Our list of phases has no other structure of this formula, so none was compared."], "structure": {"cell": {"a": 4.638, "b": 9.054, "c": 13.69}, "sites": [["Mg", "2a", 0, 0, 0], ["Mg", "4i", 0, 0, 0.342], ["Mg", "4j", 0.5, 0, 0.1747], ["In", "4h", 0, 0.2743, 0.5], ["In", "8l", 0, 0.2363, 0.1717], ["Bi", "2d", 0.5, 0, 0.5]], "relaxed_in": "r²SCAN", "before_relaxation": {"source": "a calculated one from the Alexandria database", "space_group": "Immm", "cell": {"a": 4.626, "b": 9.012, "c": 14.205}, "sites": [["Mg", "2a", 0, 0, 0], ["Mg", "4i", 0, 0, 0.3375], ["Mg", "4j", 0.5, 0, 0.1738], ["In", "4h", 0, 0.2712, 0.5], ["In", "8l", 0, 0.2397, 0.1716], ["Bi", "2d", 0.5, 0, 0.5]]}}, "values": {"formation_energy_eV_per_atom": -0.081, "energy_above_hull_meV_per_atom": 75, "cohesive_energy_eV_per_atom": 2.18, "band_gap_eV": 0.0, "states_at_fermi_level_per_eV_per_atom": 0.41, "unenhanced_sommerfeld_coefficient_mJ_per_K2_per_mol_of_atoms": 0.98, "density_g_per_cm3": 5.89, "volume_Å3_per_atom": 23.95, "magnetic_order": "none", "formation_energy_with_spin_orbit_eV_per_atom": -0.08, "band_gap_with_spin_orbit_eV": 0.0, "states_at_fermi_level_with_spin_orbit_per_eV_per_atom": 0.4, "dimensions_of_bonding": 3, "is_polar": false, "nearest_neighbours_Å": {"Mg–In": 3.09, "Mg–Bi": 3.17}, "neighbours": {"Mg1": "8 In (4 at 3.09 and 4 at 3.18 Å) and 4 Mg at 3.33 Å [cuboctahedron]", "Mg2": "8 In (2 at 3.16, 2 at 3.29 and 4 at 3.33 Å), 2 Bi at 3.17 Å and 2 Mg at 3.26 Å [cuboctahedron]", "Mg3": "8 In (2 at 3.15, 4 at 3.16 and 2 at 3.18 Å) and 4 Mg (2 at 3.26 and 2 at 3.33 Å) [cuboctahedron]", "In1": "6 Mg (2 at 3.09, 2 at 3.15 and 2 at 3.29 Å), 4 In at 3.30 Å and 2 Bi at 3.40 Å [cuboctahedron]", "In2": "7 Mg (3 at 3.16, 2 at 3.18 and 2 at 3.33 Å), 4 In (2 at 3.17 and 2 at 3.30 Å) and 1 Bi at 3.35 Å [cuboctahedron]", "Bi": "4 Mg at 3.17 Å and 8 In (4 at 3.35 and 4 at 3.40 Å) [cuboctahedron]"}, "lowest_mixture_of_other_formulas": [{"formula": "Mg3In4", "space_group": "Cmmm", "share_of_atoms": 0.458, "formation_energy_eV_per_atom": -0.123, "structure_is_by_analogy": true}, {"formula": "Mg2In5", "space_group": "P4/mbm", "share_of_atoms": 0.333, "formation_energy_eV_per_atom": -0.096, "structure_is_by_analogy": true}, {"formula": "Mg3Bi2", "space_group": "Ia-3", "share_of_atoms": 0.208, "formation_energy_eV_per_atom": -0.324, "structure_is_from": "the Materials Project"}], "energy_above_that_mixture_meV_per_atom": 75}, "notes_on_the_results": {"notes": ["No moments survive from a start with parallel spins."]}, "run_times": {"relaxation_and_ground_state": ["The learned potential PET-MAD, first guess at the structure, which DFT may not use (12 atoms): 11 s on 4 vCPUs (AMD EPYC).", "r²SCAN single point, 3 runs (12 atoms): from 11 s (135 k-points, light settings) to 19 s (135 k-points, spin-polarised, light settings) on 4 vCPUs (AMD EPYC), summing to 49 s.", "r²SCAN single point (12 atoms, 324 k-points): 8 s on 16 vCPUs (AMD EPYC).", "r²SCAN relaxation, 2 runs (12 atoms): 13 s (135 k-points, 7 steps) and 16 s (324 k-points, 5 steps) on 16 vCPUs (AMD EPYC).", "r²SCAN single point with band energies (12 atoms, 144 k-points, bands at 135 k-points): 11 s on 16 vCPUs (AMD EPYC).", "r²SCAN single point with density of states (12 atoms, 135 k-points, 1,080-point k-mesh for the density of states): 14 s on 16 vCPUs (AMD EPYC).", "r²SCAN+SOC single point with density of states (12 atoms, 135 k-points, 1,080-point k-mesh for the density of states): 43 s on 16 vCPUs (AMD EPYC).", "Together these used 32 vCPU-minutes."]}}